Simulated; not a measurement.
{"material": "amorphous Sn₀.₆Zr₀.₄O₂ on GaP", "family": "amorphous insulators on silicon, germanium and other cubic channels", "design": {"channel": "GaP", "host": "Sn", "guest": "Zr", "share": 0.4, "nitrogen": 0}, "what": "one periodic stack of amorphous Sn₀.₆Zr₀.₄O₂ and GaP(001), with two interfaces", "formula": "Ga48Sn24Zr16O92P40", "method": "A stack is periodic, with two abrupt interfaces on GaP(001), and has no native oxide, interlayer, hydrogen or fixed charge. Both of the channel's faces end in Ga. The insulator has just enough extra anions to take the electrons of the faces' cut bonds. The insulator was melted and quenched between the faces by the learned potential PET-MAD, with every mass set to 25 u, under restraints that keep the channel whole, its back bonds free of anions, the anions apart and the film unpolarised. Then r²SCAN relaxed it for up to about eight steps at one k-point, with the channel's inner planes held, and lined up the two sides by the potentials at their atoms. The insulator's edges are medians over 6 cells of the glass alone, which PET-MAD quenched and r²SCAN relaxed. They are from PBE0 with 1/ε∞ of exact exchange, in one snapshot of PET-MAD's zero-point and 300 K vibrations. The channel's edges are HSE06's at r²SCAN's lattice, with the valence edge raised as spin–orbit coupling raises r²SCAN's. The code is our DFT code, but for the channel's lattice and spin–orbit shift and the glass's ε∞, which are VASP's.", "check_against_measurements": {"summary": "This method failed its check, against internal photoemission from one group on 12 channels and photoemission from seven groups on silicon. Between channels, a change in the insulator's conduction edge over the channel's valence edge was 0.68 eV off (root mean square), where 0.5 was allowed and predicting no change gives 0.70. A change of insulator was 0.69 eV off for electrons, against 0.64, and 0.87 for holes, against 0.92. Without silica, both were about twice as far off as predicting no change. Against internal photoemission, the conduction edges of insulators other than silica lay 0.5 eV too low on silicon, on average, and 0.5 eV too high on germanium. Barriers for holes were 0.7 eV too high on average, and Al₂O₃'s and HfO₂'s on silicon 0.9 to 2.3 eV too high. Nine of the alloy channels weren't compared, SiGe among them. The channel's gap, which the barrier for electrons subtracts, is unchecked, as are the density, the permittivity and the bonds.", "properties": {}}, "caveats": ["The potential feels no long-range field, and it sets where the ions near the interface end up, and so the interface's dipole. Melting eight pairs again in r²SCAN moved their mean barriers by up to 0.7 eV, and the standard errors leave that out.", "A stack has a gap if r²SCAN gives it over 0.3 eV at its one k-point. The others are averaged in, and the mean is unsound if they are the majority.", "By our own rule, a cell is partly crystallised if its cations' strongest Bragg peak is over half a perfect crystal's. Glassy ones have 0.15 to 0.4 of it, and some lie between.", "The hybrid's gaps of these glasses can miss those of real films by about 2 eV either way. Silica's is 9.9 eV against a measured 8.9 (Afanas'ev and Stesmans, 2000)."], "this_stack": {"electron_barrier_ev": -0.872, "hole_barrier_ev": 2.91, "r2scan_gap_at_one_k_point_ev": 0.886}, "mean_of_all_stacks": {"electron_barrier_ev": -0.644, "hole_barrier_ev": 2.68, "percent_with_a_gap": 90.0}, "partly_crystallised": false, "strongest_bragg_peak_of_the_cations": 0.33, "mean_atom_of_the_channel_faces": {"bonds_to_insulator_anions": 2.25, "bonds_to_insulator_cations": 0.062, "bonds_along_the_face": 0.0, "share_with_under_four_bonds": 0.0}, "largest_force_left_ev_angstrom": 0.105, "quench_ps": 13.8, "structure_from_learned_potential": {"lattice_angstrom": [[10.9, 0.0, 0.0], [0.0, 10.9, 0.0], [0.0, 0.0, 31.851]], "sites_fractional": [["Ga", 0.9911, 0.9699, 0.4364], ["Ga", 0.2868, 0.2588, 0.4261], ["Ga", 0.9934, 0.4735, 0.4264], ["Ga", 0.2733, 0.7792, 0.4304], ["Ga", 0.4988, 0.9829, 0.4173], ["Ga", 0.7663, 0.2504, 0.4281], ["Ga", 0.5165, 0.5073, 0.4414], ["Ga", 0.7605, 0.7637, 0.4355], ["P", 0.1292, 0.3592, 0.3856], ["P", 0.3825, 0.1243, 0.3797], ["P", 0.1296, 0.8804, 0.3865], ["P", 0.3788, 0.6229, 0.3903], ["P", 0.6261, 0.3752, 0.3891], ["P", 0.8781, 0.1094, 0.3878], ["P", 0.6403, 0.8679, 0.3823], ["P", 0.8727, 0.6185, 0.3885], ["Ga", 0.9981, 0.2417, 0.3435], ["Ga", 0.2474, 0.0013, 0.3412], ["Ga", 0.0002, 0.7463, 0.3455], ["Ga", 0.2507, 0.5018, 0.3453], ["Ga", 0.5088, 0.2563, 0.3419], ["Ga", 0.7522, 0.0022, 0.3413], ["Ga", 0.4989, 0.744, 0.344], ["Ga", 0.7489, 0.4987, 0.3443], ["P", 0.125, 0.125, 0.2994], ["P", 0.375, 0.375, 0.2994], ["P", 0.125, 0.625, 0.2994], ["P", 0.375, 0.875, 0.2994], ["P", 0.625, 0.125, 0.2994], ["P", 0.875, 0.375, 0.2994], ["P", 0.625, 0.625, 0.2994], ["P", 0.875, 0.875, 0.2994], ["Ga", 0.0, 0.0, 0.2567], ["Ga", 0.25, 0.25, 0.2567], ["Ga", 0.0, 0.5, 0.2567], ["Ga", 0.25, 0.75, 0.2567], ["Ga", 0.5, 0.0, 0.2567], ["Ga", 0.75, 0.25, 0.2567], ["Ga", 0.5, 0.5, 0.2567], ["Ga", 0.75, 0.75, 0.2567], ["P", 0.125, 0.375, 0.2139], ["P", 0.375, 0.125, 0.2139], ["P", 0.125, 0.875, 0.2139], ["P", 0.375, 0.625, 0.2139], ["P", 0.625, 0.375, 0.2139], ["P", 0.875, 0.125, 0.2139], ["P", 0.625, 0.875, 0.2139], ["P", 0.875, 0.625, 0.2139], ["Ga", 0.0, 0.25, 0.1711], ["Ga", 0.25, 0.0, 0.1711], ["Ga", 0.0, 0.75, 0.1711], ["Ga", 0.25, 0.5, 0.1711], ["Ga", 0.5, 0.25, 0.1711], ["Ga", 0.75, 0.0, 0.1711], ["Ga", 0.5, 0.75, 0.1711], ["Ga", 0.75, 0.5, 0.1711], ["P", 0.125, 0.125, 0.1283], ["P", 0.375, 0.375, 0.1283], ["P", 0.125, 0.625, 0.1283], ["P", 0.375, 0.875, 0.1283], ["P", 0.625, 0.125, 0.1283], ["P", 0.875, 0.375, 0.1283], ["P", 0.625, 0.625, 0.1283], ["P", 0.875, 0.875, 0.1283], ["Ga", 0.0008, 0.9948, 0.0838], ["Ga", 0.2529, 0.2532, 0.0866], ["Ga", 0.9954, 0.5059, 0.0845], ["Ga", 0.2458, 0.7516, 0.0831], ["Ga", 0.5042, 0.9983, 0.0859], ["Ga", 0.7513, 0.2507, 0.086], ["Ga", 0.492, 0.5033, 0.0833], ["Ga", 0.7521, 0.7512, 0.0855], ["P", 0.1301, 0.3807, 0.0436], ["P", 0.384, 0.1323, 0.0464], ["P", 0.1157, 0.869, 0.0377], ["P", 0.3739, 0.6361, 0.0374], ["P", 0.6207, 0.369, 0.0434], ["P", 0.8748, 0.1266, 0.0416], ["P", 0.629, 0.8764, 0.043], ["P", 0.8833, 0.6429, 0.042], ["Ga", 0.0386, 0.2205, 0.0071], ["Ga", 0.2694, 0.991, 0.009], ["Ga", 0.9883, 0.7662, 0.9771], ["Ga", 0.2188, 0.5333, 0.9994], ["Ga", 0.5156, 0.232, 0.9973], ["Ga", 0.7412, 0.0091, 0.9986], ["Ga", 0.506, 0.7681, 0.9937], ["Ga", 0.7348, 0.5227, 0.0129], ["O", 0.1905, 0.7994, 0.4811], ["O", 0.3112, 0.0385, 0.9189], ["O", 0.6218, 0.657, 0.4499], ["Sn", 0.6516, 0.0296, 0.5123], ["O", 0.2382, 0.2966, 0.8876], ["O", 0.0162, 0.5409, 0.6227], ["O", 0.1834, 0.7133, 0.6771], ["O", 0.8634, 0.2221, 0.754], ["Zr", 0.4966, 0.9945, 0.9268], ["O", 0.7912, 0.6704, 0.6098], ["O", 0.3281, 0.7519, 0.7613], ["O", 0.0048, 0.0753, 0.4805], ["Sn", 0.9729, 0.3801, 0.7425], ["O", 0.0356, 0.4709, 0.8949], ["Zr", 0.8756, 0.5739, 0.6652], ["O", 0.2642, 0.1488, 0.4705], ["O", 0.0226, 0.2656, 0.9514], ["O", 0.6921, 0.5537, 0.7978], ["O", 0.193, 0.3889, 0.6078], ["O", 0.0899, 0.6208, 0.9742], ["O", 0.7896, 0.9963, 0.7378], ["O", 0.6269, 0.6288, 0.9825], ["O", 0.4048, 0.8748, 0.452], ["O", 0.9168, 0.9226, 0.8603], ["O", 0.0774, 0.988, 0.7113], ["Zr", 0.1949, 0.1144, 0.7607], ["O", 0.545, 0.0604, 0.7897], ["Sn", 0.1236, 0.1639, 0.5156], ["O", 0.3106, 0.7345, 0.9065], ["O", 0.2678, 0.5035, 0.9443], ["O", 0.53, 0.3417, 0.6579], ["Sn", 0.9835, 0.1069, 0.8378], ["O", 0.1962, 0.8197, 0.8347], ["O", 0.85, 0.9305, 0.9628], ["O", 0.7537, 0.2479, 0.9143], ["O", 0.8318, 0.1769, 0.665], ["O", 0.0755, 0.232, 0.7223], ["O", 0.8649, 0.7079, 0.9354], ["Zr", 0.1168, 0.3904, 0.8408], ["Sn", 0.4372, 0.3357, 0.7145], ["O", 0.1803, 0.4773, 0.7868], ["Sn", 0.0613, 0.4351, 0.5676], ["O", 0.2395, 0.0546, 0.5457], ["O", 0.138, 0.3503, 0.5108], ["Sn", 0.4857, 0.7212, 0.8806], ["O", 0.5469, 0.812, 0.9358], ["O", 0.6945, 0.8611, 0.485], ["O", 0.7975, 0.4644, 0.962], ["Zr", 0.0497, 0.7092, 0.4984], ["O", 0.1643, 0.1133, 0.9839], ["Sn", 0.8525, 0.3013, 0.5156], ["O", 0.3965, 0.9131, 0.981], ["O", 0.74, 0.9746, 0.564], ["Zr", 0.1875, 0.8257, 0.7232], ["O", 0.1035, 0.0472, 0.8833], ["Sn", 0.0116, 0.8242, 0.816], ["O", 0.8171, 0.4333, 0.7093], ["O", 0.5281, 0.5476, 0.9032], ["Zr", 0.1365, 0.6255, 0.9095], ["Sn", 0.7475, 0.8141, 0.7462], ["O", 0.6556, 0.6769, 0.542], ["O", 0.3561, 0.3956, 0.4517], ["Zr", 0.2431, 0.6376, 0.8036], ["O", 0.4393, 0.6365, 0.8249], ["Sn", 0.7075, 0.5953, 0.9257], ["O", 0.7124, 0.3227, 0.5546], ["Sn", 0.3776, 0.033, 0.5055], ["O", 0.8845, 0.3585, 0.4555], ["Sn", 0.5352, 0.7505, 0.4963], ["O", 0.3385, 0.5779, 0.6256], ["O", 0.8461, 0.7565, 0.795], ["Zr", 0.7207, 0.5166, 0.5755], ["Sn", 0.7816, 0.7997, 0.5624], ["O", 0.1146, 0.2241, 0.8075], ["Sn", 0.6799, 0.1622, 0.8688], ["O", 0.306, 0.9721, 0.7402], ["O", 0.7892, 0.4919, 0.8799], ["O", 0.9721, 0.264, 0.8684], ["O", 0.3093, 0.0614, 0.8144], ["O", 0.7497, 0.1734, 0.484], ["Sn", 0.1673, 0.1692, 0.9237], ["O", 0.239, 0.5371, 0.8622], ["O", 0.3522, 0.2333, 0.7585], ["Zr", 0.8933, 0.3632, 0.9173], ["O", 0.6735, 0.9918, 0.8967], ["O", 0.0905, 0.8126, 0.9258], ["Sn", 0.9338, 0.1015, 0.7097], ["O", 0.9847, 0.24, 0.5542], ["O", 0.471, 0.4792, 0.749], ["O", 0.5288, 0.0733, 0.4651], ["O", 0.4088, 0.6152, 0.4924], ["O", 0.9478, 0.777, 0.5438], ["O", 0.3004, 0.3941, 0.6783], ["Zr", 0.4253, 0.9026, 0.7884], ["Sn", 0.5365, 0.3285, 0.5306], ["Zr", 0.2689, 0.4893, 0.4996], ["O", 0.4998, 0.1479, 0.8787], ["O", 0.4441, 0.8884, 0.8575], ["O", 0.4439, 0.3068, 0.952], ["O", 0.0358, 0.5117, 0.7037], ["Sn", 0.7126, 0.313, 0.6749], ["O", 0.8164, 0.7163, 0.7008], ["Sn", 0.2253, 0.8967, 0.8904], ["O", 0.5487, 0.4593, 0.581], ["Zr", 0.1786, 0.5348, 0.6586], ["O", 0.9251, 0.8146, 0.4541], ["O", 0.4199, 0.372, 0.8402], ["Zr", 0.3836, 0.4132, 0.9075], ["Zr", 0.8461, 0.5787, 0.828], ["O", 0.7971, 0.1064, 0.8245], ["O", 0.6207, 0.2748, 0.8144], ["O", 0.5989, 0.0924, 0.973], ["O", 0.0979, 0.5597, 0.4611], ["Sn", 0.5331, 0.4813, 0.806], ["O", 0.9475, 0.4428, 0.8015], ["O", 0.8918, 0.475, 0.5426], ["Zr", 0.3854, 0.4182, 0.6127], ["O", 0.0928, 0.7343, 0.7672], ["O", 0.5128, 0.1473, 0.539], ["O", 0.0451, 0.9974, 0.7919], ["Sn", 0.6992, 0.1478, 0.77], ["O", 0.0104, 0.6666, 0.8504], ["O", 0.6014, 0.4201, 0.4835], ["Sn", 0.4354, 0.1935, 0.8186], ["O", 0.1464, 0.5832, 0.5398], ["O", 0.6924, 0.7245, 0.8773], ["O", 0.3621, 0.3818, 0.5442], ["O", 0.6109, 0.2412, 0.7239], ["O", 0.4924, 0.9034, 0.5303], ["O", 0.5784, 0.8293, 0.7637], ["Sn", 0.8038, 0.8631, 0.9051], ["O", 0.7646, 0.4467, 0.6333]]}, "structure_after_r2scan": {"lattice_angstrom": [[10.9, 0.0, 0.0], [0.0, 10.9, 0.0], [0.0, 0.0, 31.851]], "sites_fractional": [["Ga", 0.9908, 0.9735, 0.4357], ["Ga", 0.2853, 0.2641, 0.4259], ["Ga", 0.9934, 0.4783, 0.4262], ["Ga", 0.2717, 0.7789, 0.4306], ["Ga", 0.495, 0.985, 0.4177], ["Ga", 0.7685, 0.2513, 0.4272], ["Ga", 0.5232, 0.5073, 0.4367], ["Ga", 0.7562, 0.767, 0.4346], ["P", 0.1278, 0.3616, 0.3857], ["P", 0.3797, 0.1261, 0.3802], ["P", 0.1296, 0.8804, 0.3865], ["P", 0.3782, 0.6229, 0.3902], ["P", 0.6287, 0.3731, 0.3879], ["P", 0.8791, 0.1104, 0.3875], ["P", 0.6384, 0.8725, 0.3822], ["P", 0.871, 0.6209, 0.3885], ["Ga", 0.9987, 0.243, 0.3431], ["Ga", 0.2473, 0.001, 0.3411], ["Ga", 0.0002, 0.7472, 0.3452], ["Ga", 0.2511, 0.5018, 0.3449], ["Ga", 0.5071, 0.2546, 0.3414], ["Ga", 0.7525, 0.0029, 0.3408], ["Ga", 0.4986, 0.7458, 0.344], ["Ga", 0.7507, 0.4997, 0.3435], ["P", 0.125, 0.125, 0.2994], ["P", 0.375, 0.375, 0.2994], ["P", 0.125, 0.625, 0.2994], ["P", 0.375, 0.875, 0.2994], ["P", 0.625, 0.125, 0.2994], ["P", 0.875, 0.375, 0.2994], ["P", 0.625, 0.625, 0.2994], ["P", 0.875, 0.875, 0.2994], ["Ga", 0.0, 0.0, 0.2567], ["Ga", 0.25, 0.25, 0.2567], ["Ga", 0.0, 0.5, 0.2567], ["Ga", 0.25, 0.75, 0.2567], ["Ga", 0.5, 0.0, 0.2567], ["Ga", 0.75, 0.25, 0.2567], ["Ga", 0.5, 0.5, 0.2567], ["Ga", 0.75, 0.75, 0.2567], ["P", 0.125, 0.375, 0.2139], ["P", 0.375, 0.125, 0.2139], ["P", 0.125, 0.875, 0.2139], ["P", 0.375, 0.625, 0.2139], ["P", 0.625, 0.375, 0.2139], ["P", 0.875, 0.125, 0.2139], ["P", 0.625, 0.875, 0.2139], ["P", 0.875, 0.625, 0.2139], ["Ga", 0.0, 0.25, 0.1711], ["Ga", 0.25, 0.0, 0.1711], ["Ga", 0.0, 0.75, 0.1711], ["Ga", 0.25, 0.5, 0.1711], ["Ga", 0.5, 0.25, 0.1711], ["Ga", 0.75, 0.0, 0.1711], ["Ga", 0.5, 0.75, 0.1711], ["Ga", 0.75, 0.5, 0.1711], ["P", 0.125, 0.125, 0.1283], ["P", 0.375, 0.375, 0.1283], ["P", 0.125, 0.625, 0.1283], ["P", 0.375, 0.875, 0.1283], ["P", 0.625, 0.125, 0.1283], ["P", 0.875, 0.375, 0.1283], ["P", 0.625, 0.625, 0.1283], ["P", 0.875, 0.875, 0.1283], ["Ga", 0.9987, 0.9957, 0.0841], ["Ga", 0.2501, 0.2544, 0.0869], ["Ga", 0.995, 0.5059, 0.0849], ["Ga", 0.2441, 0.7517, 0.0834], ["Ga", 0.5025, 0.9992, 0.0862], ["Ga", 0.7492, 0.2517, 0.0861], ["Ga", 0.491, 0.5033, 0.0838], ["Ga", 0.7493, 0.7533, 0.0856], ["P", 0.126, 0.3785, 0.043], ["P", 0.3798, 0.1318, 0.0465], ["P", 0.1104, 0.8664, 0.0374], ["P", 0.3694, 0.6334, 0.0371], ["P", 0.6155, 0.3673, 0.0428], ["P", 0.8696, 0.1253, 0.0415], ["P", 0.6233, 0.8752, 0.042], ["P", 0.8777, 0.641, 0.0416], ["Ga", 0.0321, 0.2191, 0.0069], ["Ga", 0.2641, 0.9901, 0.0101], ["Ga", 0.9782, 0.7544, 0.98], ["Ga", 0.2138, 0.5297, 0.9994], ["Ga", 0.5068, 0.2322, 0.997], ["Ga", 0.7337, 0.0104, 0.9984], ["Ga", 0.4988, 0.7645, 0.9934], ["Ga", 0.7278, 0.5215, 0.0126], ["O", 0.1859, 0.8121, 0.4808], ["O", 0.3008, 0.0328, 0.9168], ["O", 0.6171, 0.6601, 0.4495], ["Sn", 0.6465, 0.0342, 0.5118], ["O", 0.2249, 0.2923, 0.8868], ["O", 0.0071, 0.5432, 0.622], ["O", 0.1668, 0.7095, 0.6769], ["O", 0.8499, 0.2212, 0.7535], ["Zr", 0.4864, 0.9927, 0.9288], ["O", 0.7839, 0.6744, 0.6095], ["O", 0.3121, 0.7477, 0.7611], ["O", 0.0044, 0.0804, 0.4799], ["Sn", 0.9605, 0.38, 0.7426], ["O", 0.0201, 0.468, 0.8944], ["Zr", 0.8657, 0.5755, 0.6645], ["O", 0.2626, 0.1571, 0.4716], ["O", 0.0126, 0.2606, 0.9506], ["O", 0.6764, 0.5516, 0.7966], ["O", 0.1833, 0.3943, 0.606], ["O", 0.0811, 0.6129, 0.974], ["O", 0.7744, 0.9962, 0.7363], ["O", 0.619, 0.6265, 0.9816], ["O", 0.4099, 0.8664, 0.4501], ["O", 0.903, 0.9205, 0.8602], ["O", 0.0616, 0.9876, 0.7112], ["Zr", 0.18, 0.1114, 0.76], ["O", 0.5315, 0.0592, 0.7877], ["Sn", 0.1183, 0.1742, 0.515], ["O", 0.2987, 0.7325, 0.9048], ["O", 0.2582, 0.5009, 0.9433], ["O", 0.5201, 0.3418, 0.6567], ["Sn", 0.9694, 0.1024, 0.8383], ["O", 0.1775, 0.8167, 0.8355], ["O", 0.8374, 0.9363, 0.9608], ["O", 0.7391, 0.2441, 0.9138], ["O", 0.8201, 0.1782, 0.6642], ["O", 0.0613, 0.2311, 0.7221], ["O", 0.8531, 0.7051, 0.936], ["Zr", 0.1014, 0.3864, 0.8408], ["Sn", 0.4253, 0.3304, 0.7131], ["O", 0.1627, 0.4755, 0.7864], ["Sn", 0.0541, 0.4448, 0.5653], ["O", 0.2348, 0.0724, 0.548], ["O", 0.131, 0.3602, 0.5096], ["Sn", 0.4736, 0.7171, 0.879], ["O", 0.5345, 0.8084, 0.9339], ["O", 0.688, 0.8672, 0.484], ["O", 0.7886, 0.4618, 0.9614], ["Zr", 0.046, 0.7193, 0.4971], ["O", 0.16, 0.1132, 0.9841], ["Sn", 0.845, 0.3087, 0.5148], ["O", 0.3875, 0.9106, 0.9802], ["O", 0.7344, 0.9791, 0.5636], ["Zr", 0.1713, 0.822, 0.7227], ["O", 0.0885, 0.0456, 0.8845], ["Sn", 0.9956, 0.8205, 0.8158], ["O", 0.8056, 0.4326, 0.7086], ["O", 0.5168, 0.544, 0.9018], ["Zr", 0.1242, 0.6199, 0.9101], ["Sn", 0.7348, 0.8137, 0.7448], ["O", 0.6479, 0.6843, 0.5417], ["O", 0.3541, 0.4022, 0.4511], ["Zr", 0.2282, 0.6342, 0.8041], ["O", 0.4245, 0.6261, 0.8243], ["Sn", 0.6967, 0.5917, 0.9253], ["O", 0.7046, 0.3305, 0.5536], ["Sn", 0.3744, 0.0491, 0.5089], ["O", 0.8817, 0.3627, 0.455], ["Sn", 0.5269, 0.7584, 0.4944], ["O", 0.3305, 0.5776, 0.6275], ["O", 0.8302, 0.7556, 0.7939], ["Zr", 0.7124, 0.5239, 0.5744], ["Sn", 0.7757, 0.8044, 0.5622], ["O", 0.1004, 0.2201, 0.8073], ["Sn", 0.6662, 0.1564, 0.8686], ["O", 0.2889, 0.9683, 0.7388], ["O", 0.7744, 0.4858, 0.8792], ["O", 0.9554, 0.2622, 0.8668], ["O", 0.2958, 0.0571, 0.8128], ["O", 0.7468, 0.1764, 0.4837], ["Sn", 0.1595, 0.1656, 0.9243], ["O", 0.2234, 0.5324, 0.8618], ["O", 0.3392, 0.2277, 0.7568], ["Zr", 0.8807, 0.3576, 0.9177], ["O", 0.6587, 0.9856, 0.8953], ["O", 0.0775, 0.8048, 0.9261], ["Sn", 0.9193, 0.1017, 0.7093], ["O", 0.9777, 0.2486, 0.5533], ["O", 0.459, 0.4716, 0.7483], ["O", 0.521, 0.0781, 0.4657], ["O", 0.3936, 0.6318, 0.4961], ["O", 0.9406, 0.7804, 0.5434], ["O", 0.289, 0.3862, 0.6765], ["Zr", 0.4144, 0.899, 0.7857], ["Sn", 0.5293, 0.3388, 0.5296], ["Zr", 0.2657, 0.5003, 0.4977], ["O", 0.4864, 0.1426, 0.8774], ["O", 0.4361, 0.8764, 0.8506], ["O", 0.4313, 0.3023, 0.9509], ["O", 0.0235, 0.5074, 0.7026], ["Sn", 0.7014, 0.3149, 0.6736], ["O", 0.8071, 0.7181, 0.6998], ["Sn", 0.2071, 0.892, 0.8915], ["O", 0.5406, 0.4658, 0.5808], ["Zr", 0.1679, 0.5312, 0.6578], ["O", 0.9216, 0.8192, 0.4535], ["O", 0.4035, 0.3663, 0.839], ["Zr", 0.372, 0.409, 0.9067], ["Zr", 0.8289, 0.5766, 0.8283], ["O", 0.7827, 0.1042, 0.8237], ["O", 0.6064, 0.2732, 0.8134], ["O", 0.5883, 0.092, 0.9722], ["O", 0.0979, 0.5696, 0.4597], ["Sn", 0.5203, 0.4737, 0.8054], ["O", 0.9312, 0.4406, 0.8012], ["O", 0.8832, 0.4823, 0.5413], ["Zr", 0.3769, 0.4199, 0.6117], ["O", 0.0771, 0.7308, 0.7671], ["O", 0.5094, 0.1579, 0.5395], ["O", 0.0295, 0.9944, 0.7919], ["Sn", 0.6859, 0.1477, 0.7694], ["O", 0.9921, 0.6632, 0.8498], ["O", 0.5972, 0.4294, 0.4831], ["Sn", 0.4209, 0.1885, 0.8182], ["O", 0.1397, 0.5909, 0.5389], ["O", 0.6837, 0.7194, 0.8763], ["O", 0.3551, 0.3883, 0.5433], ["O", 0.6, 0.2389, 0.7223], ["O", 0.4861, 0.913, 0.5299], ["O", 0.564, 0.826, 0.759], ["Sn", 0.7919, 0.8598, 0.9057], ["O", 0.7544, 0.4506, 0.6328]]}, "definitions": "The barrier for holes is the channel's valence edge less the insulator's, and that for electrons is the insulator's conduction edge less the channel's. By our own rule, the glass's valence edge passes over one filled level for every 20 anions, which in oxides usually puts it 0.2 to 0.7 eV under the highest, and with nitrogen can put it further. Its conduction edge passes over up to as many empty levels that are spread over fewer than ten atoms.", "run_times": ["r²SCAN and HSE06 on the channel's crystal in our DFT code (8 atoms): 15 s on 16 vCPUs (AMD EPYC).", "melt, quench and vibrations of the glass with PET-MAD, 6 runs (105 atoms): 2,007 to 2,516 s each on 4 vCPUs (AMD EPYC).", "r²SCAN relaxation of the glass in our DFT code, 6 runs (105 atoms): 172 to 466 s each on 16 vCPUs (AMD EPYC, Intel Xeon).", "levels of the glass in our DFT code, once with HSE06 and twice with dielectric-dependent PBE0, 6 runs (105 atoms): 337 to 797 s each on 16 vCPUs (AMD EPYC, Intel Xeon).", "melt and quench of the insulator on the channel with PET-MAD, 10 runs (220 atoms): 513 to 1,322 s each on 16 vCPUs (AMD EPYC, Intel Xeon).", "r²SCAN relaxation of the stack in our DFT code, 10 runs (220 atoms): 139 to 476 s each on 16 vCPUs (Intel Xeon)."]}